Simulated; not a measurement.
{"formula": "BaTbAgS3", "space_group": "C2/m", "property": "phonon spectrum", "method": {"name": "harmonic phonons by finite displacements in r²SCAN+rVV10", "program": "Our DFT code for the forces and phonopy 4.13 for the interpolation, with our own scripts for the force constants and sums", "known_error": "In our tests of r²SCAN on insulators without moments, the highest optical frequency at Γ, without any longitudinal shift, was typically 1.3% from the measured one (91 crystals) and the entropy at 298 K 1.2% (62), with nine in ten within about 6 and 4%, but one soft polar mode was 30% too low."}, "notes": ["The force constants are from frozen waves at 6 distinct wavevectors, on a superlattice that is at least 8 Å across.", "The LO–TO splitting is from Born charges and ε∞ found by perturbation theory in our DFT code with r²SCAN.", "The optical frequencies at Γ are without the shift of the longitudinal modes.", "The sums over the modes are given whether or not the crystal survives to each temperature, and leave out anharmonicity and thermal expansion.", "The sums also lack the part of the 4f electrons that are held in the core.", "An instability between the calculated wavevectors could be missed, as could a weak one to a uniform strain.", "The Debye temperature is that of a Debye spectrum with the same mean frequency, and can lie far from the usual one, which rests on the sound waves.", "The dispersion's lines are in the reciprocal axes of the conventional cell, and run from Γ up to the wave that doubles the primitive cell. A point with * is interpolated, which is least sure for the lowest branches, and can make a real mode imaginary. At ζ = 0 the longitudinal modes have their shift for that direction. On a superlattice under 10 Å across, a low mode with * can be off by half or more, as one was in our test of HfVGe.", "Wavevectors q are in the reciprocal axes of the conventional cell.", "Our tests of these vibrations against measurement had no crystal with a partly filled 4f shell in the core.", "The remaining notes are on the crystal's structure and ground state.", "A real form can lie above another if it is made at high pressure or temperature. DFT can also misrank two forms, as r²SCAN puts rutile above anatase, and hcp Co above bcc.", "Tb is calculated as trivalent, with its 4f electrons held in the core, so their moment and levels are left out. Its PAW file is pslibrary's, regenerated with an added f projector that was set by agreement with VASP.", "r²SCAN+rVV10 puts Cu's and Ag's filled d levels too high, so such a compound's gap is typically 0.6 to 1.1 eV too narrow, and can close."], "caution": "Some of these results are doubtful; see the notes after them.", "structure": {"cell": {"a": 17.476, "b": 4.049, "c": 8.521, "beta": 102.96}, "sites": [["Ag", "4i", 0.0196, 0, 0.7099], ["Ba", "4i", 0.3649, 0, 0.929], ["Tb", "4i", 0.3364, 0, 0.4178], ["S", "2a", 0, 0, 0], ["S", "2d", 0, 0.5, 0.5], ["S", "4i", 0.1736, 0, 0.368], ["S", "4i", 0.1768, 0, 0.8058]], "relaxed_in": "r²SCAN+rVV10", "starting_structure": "a calculated one from the Materials Project"}, "values": {"has_imaginary_modes": null, "highest_frequency_cm-1": 304, "optical_frequencies_at_gamma_cm-1": [19, 47, 47, 51, 52, 59, 66, 67, 70, 89, 92, 110, 119, 124, 138, 164, 166, 176, 186, 197, 202, 203, 205, 223, 223, 228, 232, 237, 237, 255, 276, 285, 297], "highest_longitudinal_frequency_at_gamma_cm-1": 304, "frequencies_at_zone_boundary_cm-1": {"q = (1/2, 1/2, 1/2)": [5, 37, 41, 48, 60, 68, 75, 83, 86, 87, 88, 89, 97, 101, 106, 130, 131, 136, 159, 177, 193, 203, 208, 215, 220, 222, 222, 236, 236, 239, 249, 252, 252, 265, 276, 290], "q = (1/2, 1/2, 0)": [13, 42, 44, 59, 67, 70, 76, 77, 81, 83, 87, 88, 90, 98, 99, 113, 142, 146, 161, 187, 190, 197, 203, 217, 222, 222, 228, 228, 229, 240, 250, 252, 254, 262, 282, 292], "q = (1, 0, 0)": [17, 31, 38, 41, 44, 48, 48, 53, 54, 71, 74, 84, 84, 89, 95, 110, 125, 132, 168, 168, 189, 194, 197, 206, 207, 222, 223, 223, 231, 232, 237, 260, 261, 286, 288, 300], "q = (1, 0, 1/2)": [22, 41, 41, 50, 52, 57, 60, 65, 68, 68, 80, 85, 85, 90, 94, 105, 109, 121, 164, 171, 186, 192, 195, 200, 205, 206, 222, 225, 226, 231, 256, 262, 266, 281, 296, 302], "q = (0, 0, 1/2)": [22, 35, 39, 45, 48, 50, 56, 58, 71, 74, 74, 82, 87, 88, 98, 102, 123, 125, 165, 168, 181, 191, 192, 199, 203, 214, 221, 221, 225, 232, 255, 261, 277, 278, 288, 302]}, "dispersion_cm-1": {"(ζ, 0, 0)": {"ζ = 0": [0, 0, 0, 19, 47, 47, 52, 52, 59, 66, 67, 70, 89, 92, 109, 120, 124, 138, 166, 167, 186, 193, 202, 203, 205, 222, 223, 228, 232, 237, 237, 254, 258, 285, 292, 301], "ζ = 1/2*": [16, 19, 25, 38, 44, 47, 52, 55, 59, 59, 69, 73, 89, 89, 106, 115, 127, 133, 167, 168, 187, 195, 198, 204, 207, 222, 223, 226, 232, 233, 238, 257, 260, 285, 291, 301], "ζ = 1": [17, 31, 38, 41, 44, 48, 48, 53, 54, 71, 74, 84, 84, 89, 95, 110, 125, 132, 168, 168, 189, 194, 197, 206, 207, 222, 223, 223, 231, 232, 237, 260, 261, 286, 288, 300]}, "(0, ζ, 0)": {"ζ = 0": [0, 0, 0, 21, 47, 47, 51, 52, 59, 66, 67, 70, 89, 92, 109, 119, 124, 138, 164, 176, 182, 192, 197, 202, 203, 222, 223, 228, 232, 237, 237, 255, 276, 285, 288, 297], "ζ = 1/2*": [13, 43, 43, 59, 67, 71, 75, 77, 80, 83, 85, 90, 90, 97, 99, 113, 141, 147, 161, 187, 190, 197, 204, 219, 220, 224, 225, 229, 229, 241, 249, 252, 254, 262, 282, 293], "ζ = 1": [17, 31, 38, 41, 44, 48, 48, 53, 54, 71, 74, 84, 84, 89, 95, 110, 125, 132, 168, 168, 189, 194, 197, 206, 207, 222, 223, 223, 231, 232, 237, 260, 261, 286, 288, 300]}, "(0, 0, ζ)": {"ζ = 0": [0, 0, 0, 19, 47, 47, 51, 52, 59, 66, 67, 70, 89, 92, 109, 124, 126, 138, 164, 166, 176, 186, 202, 203, 205, 207, 223, 228, 232, 237, 237, 255, 276, 280, 285, 302], "ζ = 1/4*": [19, 19, 30, 40, 46, 48, 52, 58, 65, 65, 69, 74, 88, 91, 102, 116, 126, 132, 164, 167, 178, 188, 197, 201, 204, 212, 221, 222, 231, 232, 248, 259, 276, 279, 287, 302], "ζ = 1/2": [22, 35, 39, 45, 48, 50, 56, 58, 71, 74, 74, 82, 87, 88, 98, 102, 123, 125, 165, 168, 181, 191, 192, 199, 203, 214, 221, 221, 225, 232, 255, 261, 277, 278, 288, 302]}}, "density_of_states": {"bin_width_cm-1": 20, "percent_of_modes": [1, 4, 11, 10, 12, 7, 4, 1, 5, 7, 9, 12, 7, 6, 4, 0]}, "mean_frequency_cm-1": 152, "mean_frequency_by_element_cm-1": {"Ag": 59, "Ba": 96, "Tb": 104, "S": 218}, "debye_temperature_of_the_mean_frequency_K": 292, "widest_gap_cm-1": 12, "branch_groups": [{"branches": 18, "range_cm-1": [0, 147], "kinetic_energy_percent": {"Ag": 32, "Ba": 32, "Tb": 30}}, {"branches": 18, "range_cm-1": [159, 304], "kinetic_energy_percent": {"S": 93}}], "zero_point_energy_meV_per_atom": 28.4, "vibrational_free_energy_meV_per_atom": {"50 K": 27, "100 K": 21, "200 K": -2, "298 K": -36, "600 K": -185, "1000 K": -442}, "vibrational_entropy_J_per_K_mol_atoms": {"50 K": 6.4, "100 K": 15.3, "200 K": 29.0, "298 K": 38.1, "600 K": 55.1, "1000 K": 67.7}, "isochoric_heat_capacity_J_per_K_mol_atoms": {"50 K": 9.3, "100 K": 16.7, "200 K": 22.1, "298 K": 23.6, "600 K": 24.6, "1000 K": 24.8}, "isochoric_specific_heat_at_298_K_J_per_g_K": 0.283, "mean_on_site_force_constant_N_per_m": {"Ag": 32, "Ba": 85, "Tb": 125, "S": 95}, "rms_displacement_along_one_axis_at_298_K_Å": null, "rms_displacement_along_one_axis_at_0_K_Å": null, "rms_displacement_by_axis_at_298_K_Å": null}, "ground_state": {"method": "r²SCAN+rVV10", "program": "our DFT code", "energy_above_hull_meV_per_atom": 21, "magnetic_order_without_4f_moments": "none"}, "notes_on_the_results": {"notes": ["The mode of 5 cm⁻¹ at q = (1/2, 1/2, 1/2) is within the calculation's noise of zero, and so might be imaginary.", "The zone's boundary is listed only where a wave doubles the cell. The softest mode there has 94% of its kinetic energy on Ag, and moves the atoms mostly along b. Ag moves furthest.", "A mode at Γ or on the zone's boundary is too soft, beside the calculation's noise, to be sure of its frequency or that it's real, so the displacements are unsettled and may be far off, and the sums at 50 to 200 K are less sure than the rest.", "The remaining notes are on the crystal's structure and ground state.", "The crystal lies 21 meV per atom above another structure of this formula, one from OQMD in space group Cmcm."]}, "run_times": {"this_property": ["Our DFT code, r²SCAN+rVV10 single point, 106 runs: from 10 s (12 atoms, 112 k-points) to 61 s (24 atoms, 56 k-points) on 16 vCPUs, summing to 43 min.", "Our DFT code, r²SCAN DFPT permittivity and Born charges with their ground state (12 atoms, 96 k-points, 1,024-point k-mesh for the field's response in a reduced basis, 1,600-point k-mesh for the sum of the electric susceptibility): 12 min on 16 vCPUs (AMD EPYC).", "phonopy, phonon spectrum and thermal properties from given force constants (12 atoms): 4 s on 4 vCPUs (AMD EPYC).", "phonopy, phonon density of states from given force constants (12 atoms): 3 s on 4 vCPUs (AMD EPYC).", "phonopy, phonon dispersion from given force constants (12 atoms): 2 s on 4 vCPUs (AMD EPYC).", "Together these used 15 vCPU-hours."]}}